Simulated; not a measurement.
{"material": "Nb(110) on Si-ended Ti₃SiC₂(0001) (312 MAX structure)", "family": "metal films on ceramics with which they would react", "design": {"metal": "Nb(110)", "substrate": "Ti3SiC2(0001):Si"}, "interface": "Nb(110) on Si-ended Ti₃SiC₂(0001) (312 MAX structure)", "metal_structure": "bcc", "model": "A clean film on a clean face, at 0 K. It is strained to a common cell with at least six of its atoms to a layer, and never to a smaller one or a multiple of that, even where the two lattices match, so it usually meets the face at many different sites. The work of adhesion is the work to part them, or twice the metal's surface energy if that is less. The contact angle follows from it by the Young–Dupré equation.", "method": "r²SCAN+rVV10 with PAW at 450 eV, in the DFT code. The learned potential PET-MAD searched for the face's reconstruction and the film's placing, and DFT relaxed the lowest that it found, with the ceramic's lower half held and the film's outer layers rigid. There is no dipole correction. Each material's crystal and surface energy, and an insulator's band edges, were calculated once beforehand, and aren't among this design's timed runs.", "check_against_measurements": {"summary": "This method failed its check. On 45 pairs that would react, changes in the work of adhesion were 1.3 J/m² from those of liquid drops, mostly read at second hand, where 0.45 was allowed and predicting none gives 0.94. Under half of the large changes had the right sign. The drops' works were divided by 0.78, for temperature. A real drop lies on the products of its reaction, while this film lies on the unreacted crystal. The angle was not scored, and the height and any barrier are unchecked.", "properties": {}}, "warnings": ["This face's ending names its highest atoms, or an ionic crystal's highest cation, which needn't make up its whole outer plane."], "caution": "Some of these results are doubtful; see the notes after them.", "work_of_adhesion_J_per_m2": 4.94, "work_to_part_J_per_m2": 4.94, "work_to_part_before_sides_relax_J_per_m2": 5.56, "work_to_part_by_PET_MAD_J_per_m2": 4.82, "given_back_as_sides_relax_J_per_m2": {"film": 0.09, "ceramic": 0.54}, "contact_angle_degrees": 7, "metal_surface_energy_J_per_m2": 2.48, "ceramic_surface_energy_mean_of_both_faces_J_per_m2": 3.21, "first_layer_above_highest_ceramic_atom_angstrom": 1.99, "first_layer_to_nearest_ceramic_atom": {"Nb–Ti": {"least_angstrom": 4.12, "mean_angstrom": 4.18, "film_atoms": 9, "film_atoms_near_the_least": 9, "near_means_within_angstrom": 0.35}, "Nb–C": {"least_angstrom": 5.25, "mean_angstrom": 5.36, "film_atoms": 9, "film_atoms_near_the_least": 9, "near_means_within_angstrom": 0.35}, "Nb–Si": {"least_angstrom": 2.53, "mean_angstrom": 2.61, "film_atoms": 9, "film_atoms_near_the_least": 9, "near_means_within_angstrom": 0.35}}, "in_the_top_angstrom_of_a_cell_of_the_bare_face": "1 Si", "area_angstrom2": 64.9, "film_principal_strains": [-0.0114, -0.0496], "angle_as_laid_between_film_shortest_in_plane_bond_and_face_shortest_repeat_degrees": 0.0, "k_mesh": [5, 2, 1], "crystals": ["Ti₃SiC₂ is indexed in P63/mmc, with a = 3.062 Å, c = 17.650 Å, as DFT relaxed it. It started from the Crystallography Open Database's entry 9009647, which PET-MAD relaxed first."], "structure_relaxed_by_PET_MAD": {"cell_angstrom": [[-4.592, 2.651, 0.0], [-6.123, -10.605, 0.0], [0.0, 0.0, 36.007]], "elements": ["Ti", "Ti", "Ti", "Ti", "Ti", "Ti", "Ti", "Ti", "C", "C", "C", "C", "C", "C", "C", "C", "Ti", "Ti", "Ti", "Ti", "Ti", "Ti", "Ti", "Ti", "C", "C", "C", "C", "C", "C", "C", "C", "Ti", "Ti", "Ti", "Ti", "Ti", "Ti", "Ti", "Ti", "Si", "Si", "Si", "Si", "Si", "Si", "Si", "Si", "Ti", "Ti", "Ti", "Ti", "Ti", "Ti", "Ti", "Ti", "C", "C", "C", "C", "C", "C", "C", "C", "Ti", "Ti", "Ti", "Ti", "Ti", "Ti", "Ti", "Ti", "C", "C", "C", "C", "C", "C", "C", "C", "Ti", "Ti", "Ti", "Ti", "Ti", "Ti", "Ti", "Ti", "Si", "Si", "Si", "Si", "Si", "Si", "Si", "Si", "Nb", "Nb", "Nb", "Nb", "Nb", "Nb", "Nb", "Nb", "Nb", "Nb", "Nb", "Nb", "Nb", "Nb", "Nb", "Nb", "Nb", "Nb", "Nb", "Nb", "Nb", "Nb", "Nb", "Nb", "Nb", "Nb", "Nb", "Nb", "Nb", "Nb", "Nb", "Nb", "Nb", "Nb", "Nb", "Nb"], "positions_angstrom": [[-7.653, -6.186, 5.5], [-6.122, -8.837, 5.5], [-6.122, -3.534, 5.5], [-4.591, -6.186, 5.5], [-4.591, -0.883, 5.5], [-3.06, -3.534, 5.5], [-9.184, -8.837, 5.5], [-1.53, -0.883, 5.5], [-6.122, -7.069, 6.531], [-9.184, -7.069, 6.531], [-4.591, -4.418, 6.531], [-7.653, -4.418, 6.531], [-3.061, -1.767, 6.531], [-6.122, -1.767, 6.531], [-7.653, -9.721, 6.531], [-4.591, 0.885, 6.531], [-9.184, -5.302, 7.865], [-7.653, -7.953, 7.865], [-7.653, -2.651, 7.865], [-6.122, -5.302, 7.865], [-6.122, 0.001, 7.865], [-4.592, -2.651, 7.865], [-10.715, -7.953, 7.865], [-3.061, 0.001, 7.865], [-7.653, -6.186, 9.128], [-6.123, -8.837, 9.128], [-6.123, -3.534, 9.128], [-4.592, -6.186, 9.128], [-4.592, -0.883, 9.128], [-3.061, -3.534, 9.128], [-9.184, -8.837, 9.128], [-1.53, -0.883, 9.128], [-6.123, -7.07, 10.231], [-9.184, -7.07, 10.231], [-4.592, -4.418, 10.231], [-7.654, -4.418, 10.231], [-3.061, -1.767, 10.231], [-6.123, -1.767, 10.231], [-7.654, -9.721, 10.231], [-4.592, 0.884, 10.231], [-4.592, -7.954, 12.272], [-7.654, -7.954, 12.272], [-3.062, -5.303, 12.272], [-6.123, -5.303, 12.272], [-1.531, -2.651, 12.272], [-4.592, -2.651, 12.272], [0.0, 0.0, 12.272], [-3.062, -0.0, 12.272], [-6.113, -7.072, 14.294], [-9.176, -7.078, 14.297], [-4.59, -4.409, 14.305], [-7.646, -4.414, 14.298], [-3.066, -1.76, 14.318], [-6.125, -1.755, 14.315], [-1.526, 0.878, 14.307], [-4.593, 0.883, 14.315], [-7.639, -6.195, 15.397], [-6.109, -8.85, 15.4], [-6.122, -3.525, 15.414], [-4.584, -6.185, 15.4], [-4.598, -0.876, 15.43], [-3.069, -3.524, 15.424], [-9.178, -8.848, 15.413], [-1.534, -0.885, 15.424], [-4.568, -7.964, 16.681], [-7.626, -7.972, 16.694], [-3.064, -5.287, 16.71], [-6.114, -5.294, 16.692], [-1.553, -2.63, 16.736], [-4.607, -2.634, 16.726], [-6.121, -10.623, 16.721], [-3.064, -0.001, 16.736], [-6.094, -7.088, 17.951], [-9.136, -7.091, 17.95], [-4.614, -4.406, 17.994], [-7.638, -4.424, 17.972], [-3.073, -1.738, 18.054], [-6.169, -1.759, 18.015], [-7.613, -9.749, 18.022], [-4.612, 0.905, 18.024], [-7.616, -6.203, 19.075], [-6.034, -8.854, 19.075], [-6.156, -3.536, 19.137], [-4.593, -6.198, 19.059], [-4.666, -0.867, 19.1], [-3.129, -3.522, 19.138], [-2.995, 1.762, 19.075], [-1.53, -0.878, 19.196], [-4.437, -7.874, 21.136], [-7.24, -7.902, 21.128], [-3.201, -5.354, 21.165], [-6.098, -5.388, 21.14], [-1.881, -2.537, 21.27], [-4.706, -2.492, 21.227], [-5.255, -10.378, 21.219], [-3.74, 0.287, 21.237], [-8.35, -1.131, 23.237], [-5.647, -1.143, 23.335], [-7.598, 1.529, 23.282], [-9.349, -3.692, 23.231], [-6.53, -3.745, 23.183], [-10.37, -6.286, 23.233], [-12.187, -3.67, 23.191], [-11.128, -9.008, 23.223], [-13.063, -6.352, 23.219], [-9.402, 0.221, 25.724], [-6.693, 0.243, 25.729], [-3.993, 0.27, 25.718], [-10.29, -2.399, 25.686], [-7.543, -2.425, 25.702], [-11.186, -5.009, 25.694], [-8.44, -5.038, 25.687], [-12.014, -7.672, 25.707], [-9.312, -7.667, 25.691], [-8.506, -1.064, 28.176], [-5.784, -1.064, 28.176], [-7.655, 1.588, 28.176], [-9.356, -3.715, 28.176], [-6.634, -3.715, 28.176], [-10.206, -6.366, 28.176], [-12.077, -3.715, 28.176], [-11.057, -9.018, 28.176], [-12.928, -6.366, 28.176], [-9.441, 0.262, 30.507], [-6.72, 0.262, 30.507], [-3.998, 0.262, 30.507], [-10.291, -2.389, 30.507], [-7.57, -2.389, 30.507], [-11.142, -5.04, 30.507], [-8.42, -5.04, 30.507], [-11.992, -7.692, 30.507], [-9.271, -7.692, 30.507]]}, "structure_relaxed_by_DFT": {"cell_angstrom": [[-4.592, 2.651, 0.0], [-6.123, -10.605, 0.0], [0.0, 0.0, 36.007]], "elements": ["Ti", "Ti", "Ti", "Ti", "Ti", "Ti", "Ti", "Ti", "C", "C", "C", "C", "C", "C", "C", "C", "Ti", "Ti", "Ti", "Ti", "Ti", "Ti", "Ti", "Ti", "C", "C", "C", "C", "C", "C", "C", "C", "Ti", "Ti", "Ti", "Ti", "Ti", "Ti", "Ti", "Ti", "Si", "Si", "Si", "Si", "Si", "Si", "Si", "Si", "Ti", "Ti", "Ti", "Ti", "Ti", "Ti", "Ti", "Ti", "C", "C", "C", "C", "C", "C", "C", "C", "Ti", "Ti", "Ti", "Ti", "Ti", "Ti", "Ti", "Ti", "C", "C", "C", "C", "C", "C", "C", "C", "Ti", "Ti", "Ti", "Ti", "Ti", "Ti", "Ti", "Ti", "Si", "Si", "Si", "Si", "Si", "Si", "Si", "Si", "Nb", "Nb", "Nb", "Nb", "Nb", "Nb", "Nb", "Nb", "Nb", "Nb", "Nb", "Nb", "Nb", "Nb", "Nb", "Nb", "Nb", "Nb", "Nb", "Nb", "Nb", "Nb", "Nb", "Nb", "Nb", "Nb", "Nb", "Nb", "Nb", "Nb", "Nb", "Nb", "Nb", "Nb", "Nb", "Nb"], "positions_angstrom": [[-7.653, -6.186, 5.5], [-6.122, -8.837, 5.5], [-6.122, -3.534, 5.5], [-4.591, -6.186, 5.5], [-4.591, -0.883, 5.5], [-3.06, -3.534, 5.5], [-9.184, -8.837, 5.5], [-1.53, -0.883, 5.5], [-6.122, -7.069, 6.531], [-9.184, -7.069, 6.531], [-4.591, -4.418, 6.531], [-7.653, -4.418, 6.531], [-3.061, -1.767, 6.531], [-6.122, -1.767, 6.531], [-7.653, -9.721, 6.531], [-4.591, 0.885, 6.531], [-9.184, -5.302, 7.865], [-7.653, -7.953, 7.865], [-7.653, -2.651, 7.865], [-6.122, -5.302, 7.865], [-6.122, 0.001, 7.865], [-4.592, -2.651, 7.865], [-10.715, -7.953, 7.865], [-3.061, 0.001, 7.865], [-7.653, -6.186, 9.128], [-6.123, -8.837, 9.128], [-6.123, -3.534, 9.128], [-4.592, -6.186, 9.128], [-4.592, -0.883, 9.128], [-3.061, -3.534, 9.128], [-9.184, -8.837, 9.128], [-1.53, -0.883, 9.128], [-6.123, -7.07, 10.231], [-9.184, -7.07, 10.231], [-4.592, -4.418, 10.231], [-7.654, -4.418, 10.231], [-3.061, -1.767, 10.231], [-6.123, -1.767, 10.231], [-7.654, -9.721, 10.231], [-4.592, 0.884, 10.231], [-4.592, -7.954, 12.272], [-7.654, -7.954, 12.272], [-3.062, -5.303, 12.272], [-6.123, -5.303, 12.272], [-1.531, -2.651, 12.272], [-4.592, -2.651, 12.272], [0.0, 0.0, 12.272], [-3.062, 0.0, 12.272], [-6.118, -7.078, 14.282], [-9.182, -7.084, 14.29], [-4.593, -4.414, 14.291], [-7.65, -4.42, 14.286], [-3.068, -1.765, 14.308], [-6.126, -1.761, 14.301], [-1.532, 0.872, 14.302], [-4.597, 0.878, 14.307], [-7.648, -6.196, 15.386], [-6.118, -8.853, 15.391], [-6.126, -3.531, 15.4], [-4.592, -6.188, 15.386], [-4.602, -0.881, 15.423], [-3.07, -3.528, 15.413], [-9.183, -8.852, 15.407], [-1.537, -0.89, 15.419], [-4.58, -7.964, 16.656], [-7.634, -7.972, 16.665], [-3.073, -5.297, 16.675], [-6.122, -5.306, 16.66], [-1.55, -2.646, 16.705], [-4.61, -2.644, 16.691], [-6.121, -10.624, 16.69], [-3.067, -0.01, 16.709], [-6.099, -7.088, 17.921], [-9.147, -7.092, 17.917], [-4.62, -4.417, 17.954], [-7.659, -4.432, 17.93], [-3.079, -1.746, 18.02], [-6.169, -1.762, 17.974], [-7.62, -9.742, 18.0], [-4.616, 0.889, 17.99], [-7.626, -6.211, 19.029], [-6.051, -8.852, 19.039], [-6.171, -3.551, 19.054], [-4.598, -6.2, 19.039], [-4.66, -0.889, 19.088], [-3.126, -3.536, 19.088], [-3.02, 1.764, 19.035], [-1.528, -0.886, 19.154], [-4.334, -7.865, 21.088], [-7.214, -7.876, 21.08], [-3.135, -5.286, 21.105], [-6.095, -5.318, 21.079], [-1.926, -2.491, 21.192], [-4.864, -2.638, 21.14], [-5.302, -10.37, 21.148], [-3.802, 0.357, 21.178], [-8.329, -1.08, 23.187], [-5.634, -1.096, 23.235], [-7.609, 1.581, 23.222], [-9.314, -3.648, 23.153], [-6.51, -3.701, 23.158], [-10.313, -6.261, 23.173], [-12.126, -3.646, 23.151], [-11.137, -8.961, 23.196], [-13.035, -6.329, 23.152], [-9.404, 0.262, 25.644], [-6.691, 0.283, 25.654], [-3.983, 0.305, 25.649], [-10.268, -2.376, 25.612], [-7.536, -2.387, 25.631], [-11.152, -4.986, 25.607], [-8.416, -5.004, 25.607], [-11.99, -7.642, 25.627], [-9.275, -7.638, 25.622], [-8.49, -1.037, 28.061], [-5.769, -1.037, 28.061], [-7.64, 1.614, 28.061], [-9.341, -3.688, 28.061], [-6.619, -3.688, 28.061], [-10.191, -6.34, 28.061], [-12.062, -3.688, 28.061], [-11.042, -8.991, 28.061], [-12.913, -6.34, 28.061], [-9.426, 0.289, 30.392], [-6.704, 0.289, 30.392], [-3.983, 0.289, 30.392], [-10.276, -2.363, 30.392], [-7.555, -2.363, 30.392], [-11.127, -5.014, 30.392], [-8.405, -5.014, 30.392], [-11.977, -7.665, 30.392], [-9.256, -7.665, 30.392]]}, "notes_on_the_results": {"known_limit": "The work to part is the strained film's, while the metal's surface energy is the unstrained one. The contact angle, the cap on the work of adhesion and any interface energy therefore mix the two, and may be biased where the strain changes the film's area by over 5%, as it does in this cell. The size of that bias wasn't calculated. ", "warnings": ["By PET-MAD's energies of known phases, these two would react, by 0.10 eV an atom. This is their contact before any new phase has grown."]}, "run_times": ["search of a film's placings with PET-MAD (132 atoms): 183 s on 16 vCPUs (AMD EPYC).", "r²SCAN+rVV10 relaxation of a slab, 5 runs (36 to 132 atoms): 75 to 1,441 s each on 16 vCPUs (AMD EPYC, Intel Xeon)."]}